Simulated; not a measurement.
{"formula": "Ca2FeCoB2", "space_group": "P-4m2", "property": "magnetic ground state among collinear orders", "method": {"name": "r²SCAN+rVV10", "program": "dft", "known_error": "On metals of V to Ni other than oxides and halides in our tests, it told rightly whether a magnet has a net moment or is an antiferromagnet in 82 of 96, made strong magnets' net moments 14% too large on average, and gave moments to 13 of 22 that have no magnetic order. Its competing phases and elements may have used any of our builds. Put on one zero, their energies agreed within 0.13 meV per atom in nine of ten, but about one magnetic run in fifty ended in another state."}, "notes": ["The moments are spins alone, and a site's is that within a sphere whose radius is about 0.4 of its atom's shortest bond.", "r²SCAN puts the magnetic metals Cr, Fe and Co too low in energy beside many of their compounds, so one that has been made can seem unstable, most of all where that element is among its competing phases.", "Plain r²SCAN's moments in the antiferromagnetic metals that we tested were about right where the measured ones are large, but 1 to 2 μB too high where those are about 2 μB or less. Plain r²SCAN also gives moments, small or large, to many metals that have no magnetic order."], "caution": "Some of these results are doubtful; see the notes after them.", "values": {"magnetic_order": "antiferromagnetic", "kind_of_order_is_decided_in_this_method": false, "net_moment_μB_per_formula_unit": 0.0, "site_moments_μB": {"Fe": [0.99, -0.99], "Co": [0.2, -0.2], "B": [0.04, -0.04]}, "list_of_orders": [{"order": "the ground state's order (spins opposed in none of the Fe–Fe pairs at 3.60 Å, none at 5.09 Å and all at 8.03 Å)", "energy_meV_per_magnetic_atom": -1.6}, {"order": "spins opposed in none of the Fe–Fe pairs at 3.60 Å, none at 5.09 Å and half at 8.03 Å", "energy_meV_per_magnetic_atom": -0.5}, {"order": "parallel spins", "energy_meV_per_magnetic_atom": 0}, {"order": "spins opposed in 1/4 of the Fe–Fe pairs at 3.60 Å, half at 5.09 Å and all at 8.03 Å", "energy_meV_per_magnetic_atom": 10.8}, {"order": "spins opposed in all of the Fe–Fe pairs at 3.60 Å, none at 5.09 Å and all at 8.03 Å (0.6 μB on Fe)", "energy_meV_per_magnetic_atom": 35}]}, "structure": {"cell": {"a": 3.606, "c": 8.026}, "sites": [["Ca", "2g", 0, 0.5, 0.2889], ["Fe", "1a", 0, 0, 0], ["Co", "1b", 0.5, 0.5, 0], ["B", "2g", 0, 0.5, 0.901]], "relaxed_in": "r²SCAN+rVV10", "starting_structure": "a calculated one, made by putting other elements into a structure from the Materials Project or the Crystallography Open Database and relaxing it with the learned potential PET-OMat"}, "ground_state": {"method": "r²SCAN+rVV10", "program": "dft", "energy_above_hull_meV_per_atom": 67}, "notes_on_the_results": {"notes": ["By their coarse meshes of k-points, the list's energies can be several meV off.", "The magnetic order is undecided, since the lowest states are too close to rank with confidence. One of them has a net moment of 1.0 μB per formula unit, and the values are for another. Spins are parallel out to 7.21 Å, and opposed in all of the Fe–Fe pairs at 8.03 Å and in none at 8.06 Å. The spins form alternating (001) layers, 8.0 Å apart.", "This is the lowest state found from 14 collinear starts. The list's distances and energies, per Fe, are from rougher runs with fewer k-points, on the structure relaxed from parallel spins. With the two compared states relaxed and with the full k-points, this state lies 3.4 meV per Fe below parallel spins. The list leaves out further states, from +20 up."]}}